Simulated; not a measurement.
{"material": "amorphous SiO₂/largely crystalline HfO₂ with an oxide layer of 75% Ba and 25% Sc", "family": "dipole layers between amorphous silica and largely crystalline hafnia", "design": {"dopant": "Ba", "codopant": "Sc", "share": 25}, "added_cations_1e14_per_cm2": {"Ba": 5.44, "Sc": 1.81}, "method": "Learned potentials made this structure. NEP89 quenched the two films, and PET-MAD relaxed them, and then, with every mass set to 25 u, melted the middle of the stack at 5000 K, held it at 3200 K for 4.5 ps, cooled it to 1400 K in 9 ps and then to 100 K, and relaxed it. r²SCAN at 500 eV (PAW, Γ point, dipole correction) then relaxed it for up to 12 steps, towards 0.12 eV/Å. Atoms tagged 0 stayed where the potentials put them, and those tagged 2 moved as one body. The undoped stacks' and crystalline oxides' values were calculated beforehand in the DFT code, with the same PAW files. A threshold shift is the vacuum step of a blank, which is the same stack with a layer of HfO₂, less this stack's.", "check_against_measurements": "This method missed its check: for six elements, differences between mean shifts were 0.32 V off, where 0.25 was allowed and predicting no change gives 0.44. That supports a large change's direction, and not its size. The other quantities are unchecked. No measured shift was compared for Ba. Measured with Sc alone, in other stacks: −0.05 V for a whole film of its oxide, with fixed charge taken out (Adachi et al., ECS Transactions 11(4), 157, 2007).", "limits": "There is no silicon channel, gate metal or fixed charge, and the layer was put at the interface by hand. The potentials have no explicit long-range electrostatics. PET-MAD's energies favour large dipoles more than r²SCAN's do, so it probably exaggerates differences between layers. The slab's free faces can set its gap. The melt's height is fixed by an assumed volume for each oxide, which the added thickness mostly repeats.", "note": "This is one small glass. Its step scatters from glass to glass by 0.6 to 1.2 V, depending on the layer, so only the mean of many is a prediction. A state's shares are as the DFT code divides it among the atoms, and another division would give other shares.", "zero_of_the_shifts": "The blank only adds HfO₂ to HfO₂, which should shift nothing, yet its vacuum step lies 0.26 ± 0.05 V from that of the stack with no layer, for an unknown cause. So the zero of these shifts is unsure by about that much, and those from the blank were mostly more negative than the measured ones.", "threshold_shift_of_all_cells_V": {"mean": -1.13, "standard_error": 0.088, "cells": 126, "mean_from_the_stack_with_no_layer": -0.873}, "r2SCAN": {"vacuum_step_hafnia_less_silica_eV": -1.596, "slab_gap_eV": 4.352, "highest_filled_state_shares": {"O": 0.93, "Si": 0.0, "Hf": 0.04, "Ba": 0.02, "Sc": 0.0}, "lowest_empty_state_shares": {"O": 0.39, "Si": 0.0, "Hf": 0.61, "Ba": 0.0, "Sc": 0.0}, "threshold_shift_V": 0.301, "largest_force_left_eV_per_angstrom": 0.542, "dopants": {"Ba": {"effective_coordination_number": 5.63, "oxygen_bond_angstrom": 2.703, "share_of_its_oxygens_on_Si": 0.56, "share_of_its_oxygens_on_Hf": 0.44}, "Sc": {"effective_coordination_number": 4.16, "oxygen_bond_angstrom": 2.024, "share_of_its_oxygens_on_Si": 0.57, "share_of_its_oxygens_on_Hf": 0.29}}, "Si_O_Si_bridges": 44, "oxygens_on_one_Si": 9, "O_O_bonds": 0}, "structure_from_the_learned_potentials": {"cell_angstrom": [10.5, 10.5, 29.0], "elements": "O O Si O O O O Si O O O Si O O O Si O Si Si O O O O O O O Si O Si Si O O O Si O O Si O Si O Si O O O O Si O O Si O Si O O O O Si O O Si O O Si Si O O Si Si O Si Si O O O O Hf O O O O O O O O O Hf Hf O Hf Hf O O Hf O Hf O O O Hf O Hf Hf O O O O O O Hf Hf O O O Hf Hf O O Hf O Hf O O Hf O O O Hf O O O O Hf Hf O Hf O O O Hf O O O O Hf Hf O O Ba O Ba O Ba O Ba Ba O O O Sc O Ba Sc", "tags": "10001001100001100100101100100110101011111001100111110011100001001111001122121112221222121112211211212121222122111212121122221221111222112111212111111111111111111", "positions_angstrom": [[6.469, 9.46, 9.673], [10.329, 9.98, 5.377], [3.38, 1.358, 6.08], [6.757, 5.049, 8.274], [0.895, 9.348, 9.806], [6.169, 8.656, 5.577], [4.841, 9.188, 7.759], [4.836, 7.25, 11.246], [1.853, 7.181, 11.26], [3.032, 5.545, 5.152], [8.821, 7.913, 5.453], [7.364, 7.682, 6.12], [7.902, 3.769, 6.305], [7.672, 7.247, 10.252], [2.599, 2.568, 10.002], [0.332, 0.782, 6.196], [10.494, 8.426, 7.485], [3.913, 2.167, 9.158], [10.331, 9.633, 8.575], [9.469, 2.91, 8.301], [8.918, 4.825, 10.122], [4.723, 3.605, 8.901], [5.091, 6.214, 9.977], [4.486, 0.649, 9.714], [10.488, 4.592, 6.597], [1.016, 7.548, 5.186], [10.019, 3.805, 9.564], [3.54, 8.05, 5.814], [9.413, 3.357, 6.741], [2.307, 6.037, 12.324], [9.254, 0.702, 13.552], [0.295, 0.471, 7.799], [7.374, 2.16, 12.144], [10.304, 8.426, 5.855], [3.909, 6.295, 12.262], [1.853, 0.997, 5.76], [0.599, 8.123, 10.88], [5.773, 7.963, 12.33], [1.698, 2.955, 11.294], [5.874, 3.83, 13.576], [7.803, 1.446, 13.556], [9.912, 2.078, 5.873], [6.963, 6.157, 5.817], [6.387, 4.217, 10.892], [0.822, 4.66, 9.057], [3.625, 4.202, 5.918], [1.872, 6.428, 7.318], [0.02, 8.848, 12.198], [7.647, 8.47, 9.193], [4.164, 8.594, 10.391], [5.726, 4.771, 9.522], [6.608, 0.468, 14.019], [3.558, 1.579, 7.687], [3.666, 2.724, 5.229], [4.709, 2.354, 11.76], [4.91, 9.604, 9.313], [1.749, 1.76, 12.372], [4.324, 0.111, 5.613], [2.386, 6.914, 5.834], [5.187, 4.408, 6.286], [7.48, 7.823, 7.72], [8.881, 6.295, 10.839], [4.714, 9.126, 6.158], [2.556, 3.998, 7.142], [10.117, 7.101, 10.138], [6.891, 3.899, 14.875], [6.04, 3.142, 12.067], [0.12, 2.913, 10.78], [6.7, 4.818, 6.663], [1.29, 4.928, 7.553], [8.937, 6.234, 12.421], [8.863, 9.556, 9.201], [6.412, 5.708, 23.784], [1.162, 8.462, 22.023], [3.012, 3.252, 18.392], [1.154, 5.734, 21.832], [2.973, 4.562, 20.208], [1.168, 9.701, 18.092], [8.109, 4.73, 18.139], [4.666, 8.464, 22.011], [4.664, 0.489, 21.826], [6.412, 0.458, 23.779], [4.565, 9.815, 18.12], [2.909, 5.709, 23.778], [9.914, 9.582, 22.321], [8.16, 1.745, 23.416], [2.918, 9.699, 20.149], [8.161, 6.994, 23.413], [1.182, 0.363, 19.749], [1.203, 7.079, 17.96], [2.73, 1.711, 19.684], [4.662, 1.746, 23.41], [4.66, 3.212, 22.021], [4.523, 0.503, 19.719], [6.416, 7.162, 19.831], [9.912, 8.146, 23.848], [9.945, 7.078, 19.728], [8.334, 0.487, 19.616], [6.41, 8.149, 23.835], [4.654, 5.989, 19.691], [4.662, 6.999, 23.405], [8.148, 7.304, 17.957], [6.41, 2.899, 23.845], [5.055, 2.067, 18.597], [1.158, 3.21, 22.02], [9.909, 5.705, 23.784], [8.168, 8.459, 22.023], [9.954, 8.26, 17.936], [9.907, 4.328, 22.313], [9.908, 2.897, 23.841], [6.14, 3.357, 16.221], [9.858, 4.572, 20.169], [8.162, 6.07, 19.683], [2.908, 4.33, 22.313], [9.932, 9.823, 20.228], [2.915, 8.148, 23.834], [2.9, 8.337, 18.161], [9.915, 0.456, 23.792], [9.722, 3.442, 18.334], [4.554, 4.636, 18.104], [2.909, 2.898, 23.84], [2.915, 9.581, 22.309], [8.167, 0.483, 21.835], [4.663, 5.734, 21.828], [10.204, 8.288, 15.914], [1.16, 1.745, 23.412], [2.916, 0.457, 23.777], [8.045, 2.764, 14.537], [2.902, 7.054, 19.809], [6.451, 10.132, 20.021], [6.395, 3.585, 18.266], [6.412, 4.33, 22.315], [8.158, 3.205, 22.021], [1.159, 6.996, 23.412], [10.291, 1.589, 18.982], [10.014, 3.234, 16.46], [8.159, 5.733, 21.831], [1.18, 5.85, 19.665], [6.35, 4.566, 20.118], [1.202, 4.252, 18.353], [1.157, 0.487, 21.831], [8.327, 9.817, 18.035], [6.418, 9.581, 22.31], [6.465, 8.497, 18.068], [2.92, 8.26, 16.12], [1.919, 4.472, 11.95], [4.312, 0.078, 12.418], [7.849, 2.242, 18.792], [4.84, 6.532, 15.416], [4.702, 7.253, 17.998], [0.56, 1.002, 16.123], [6.287, 8.524, 16.136], [7.862, 8.294, 13.904], [9.965, 4.766, 14.349], [7.45, 5.381, 15.019], [1.666, 10.033, 14.115], [1.741, 6.407, 13.81], [0.482, 0.216, 12.716], [2.77, 2.18, 16.791], [4.922, 0.844, 16.061], [1.414, 8.199, 14.878]]}, "structure_after_r2SCAN": {"cell_angstrom": [10.5, 10.5, 29.0], "elements": "O O Si O O O O Si O O O Si O O O Si O Si Si O O O O O O O Si O Si Si O O O Si O O Si O Si O Si O O O O Si O O Si O Si O O O O Si O O Si O O Si Si O O Si Si O Si Si O O O O Hf O O O O O O O O O Hf Hf O Hf Hf O O Hf O Hf O O O Hf O Hf Hf O O O O O O Hf Hf O O O Hf Hf O O Hf O Hf O O Hf O O O Hf O O O O Hf Hf O Hf O O O Hf O O O O Hf Hf O O Ba O Ba O Ba O Ba Ba O O O Sc O Ba Sc", "tags": "10001001100001100100101100100110101011111001100111110011100001001111001122121112221222121112211211212121222122111212121122221221111222112111212111111111111111111", "positions_angstrom": [[6.419, 9.43, 9.694], [10.329, 9.98, 5.377], [3.38, 1.358, 6.08], [6.757, 5.049, 8.274], [0.827, 9.355, 9.908], [6.169, 8.656, 5.577], [4.841, 9.188, 7.759], [4.794, 7.196, 11.164], [1.877, 6.93, 10.954], [3.032, 5.545, 5.152], [8.821, 7.913, 5.453], [7.364, 7.682, 6.12], [7.902, 3.769, 6.305], [7.641, 7.262, 10.263], [2.461, 2.513, 9.789], [0.332, 0.782, 6.196], [10.494, 8.426, 7.485], [3.944, 2.138, 9.255], [10.331, 9.633, 8.575], [9.469, 2.91, 8.301], [8.879, 4.79, 10.083], [4.723, 3.605, 8.901], [5.054, 6.262, 9.834], [4.288, 0.476, 9.669], [10.488, 4.592, 6.597], [1.016, 7.548, 5.186], [10.006, 3.791, 9.551], [3.54, 8.05, 5.814], [9.413, 3.357, 6.741], [2.316, 5.861, 12.109], [9.343, 0.543, 12.82], [0.295, 0.471, 7.799], [7.323, 1.973, 11.531], [10.304, 8.426, 5.855], [3.913, 6.151, 12.122], [1.853, 0.997, 5.76], [0.623, 7.921, 10.792], [5.69, 7.879, 12.303], [1.667, 2.855, 11.135], [5.768, 3.299, 13.229], [7.934, 1.352, 12.923], [9.912, 2.078, 5.873], [6.963, 6.157, 5.817], [6.386, 4.36, 10.845], [0.798, 4.668, 9.057], [3.625, 4.202, 5.918], [1.872, 6.428, 7.318], [0.189, 8.509, 12.23], [7.622, 8.478, 9.187], [4.09, 8.528, 10.38], [5.677, 4.802, 9.449], [6.787, 0.393, 13.52], [3.558, 1.579, 7.687], [3.666, 2.724, 5.229], [4.697, 2.364, 11.003], [4.854, 9.525, 9.303], [1.85, 1.647, 12.179], [4.324, 0.111, 5.613], [2.386, 6.914, 5.834], [5.187, 4.408, 6.286], [7.48, 7.823, 7.72], [8.844, 6.258, 10.767], [4.714, 9.126, 6.158], [2.556, 3.998, 7.142], [10.048, 7.07, 9.99], [6.915, 3.56, 14.391], [6.041, 2.993, 11.63], [0.066, 2.842, 10.74], [6.7, 4.818, 6.663], [1.29, 4.928, 7.553], [8.966, 6.224, 12.337], [8.849, 9.563, 9.196], [6.617, 5.486, 23.214], [1.367, 8.24, 21.454], [3.249, 3.052, 17.834], [1.358, 5.513, 21.262], [3.196, 4.34, 19.637], [1.378, 9.53, 17.509], [8.321, 4.521, 17.556], [4.87, 8.242, 21.442], [4.869, 0.267, 21.257], [6.617, 0.236, 23.21], [4.734, 9.602, 17.602], [3.114, 5.488, 23.208], [10.119, 9.36, 21.751], [8.365, 1.523, 22.847], [3.1, 9.479, 19.601], [8.366, 6.772, 22.844], [1.387, 0.142, 19.183], [1.362, 6.879, 17.394], [2.91, 1.484, 19.082], [4.867, 1.525, 22.841], [4.865, 2.991, 21.452], [4.703, 0.288, 19.178], [6.605, 6.946, 19.283], [10.116, 7.925, 23.279], [10.137, 6.853, 19.188], [8.538, 0.271, 19.074], [6.614, 7.928, 23.266], [4.849, 5.782, 19.108], [4.866, 6.777, 22.836], [8.345, 7.111, 17.41], [6.614, 2.677, 23.275], [5.249, 1.873, 18.116], [1.362, 2.988, 21.451], [10.114, 5.483, 23.214], [8.372, 8.237, 21.454], [10.137, 8.126, 17.479], [10.112, 4.107, 21.744], [10.113, 2.675, 23.272], [6.442, 2.837, 15.764], [10.056, 4.353, 19.614], [8.346, 5.853, 19.116], [3.113, 4.108, 21.744], [10.137, 9.556, 19.633], [3.12, 7.927, 23.265], [3.084, 8.137, 17.568], [10.12, 0.235, 23.223], [9.904, 3.19, 17.847], [4.793, 4.423, 17.523], [3.114, 2.676, 23.271], [3.12, 9.36, 21.74], [8.372, 0.261, 21.266], [4.868, 5.512, 21.258], [10.301, 8.153, 15.437], [1.365, 1.524, 22.843], [3.121, 0.236, 23.208], [8.211, 2.706, 13.836], [3.087, 6.829, 19.221], [6.645, 9.902, 19.454], [6.605, 3.352, 17.735], [6.616, 4.109, 21.746], [8.363, 2.984, 21.451], [1.363, 6.774, 22.843], [10.462, 1.341, 18.445], [10.143, 3.009, 15.965], [8.364, 5.512, 21.262], [1.377, 5.637, 19.086], [6.568, 4.362, 19.564], [1.404, 4.02, 17.805], [1.362, 0.265, 21.262], [8.502, 9.639, 17.485], [6.623, 9.36, 21.74], [6.646, 8.308, 17.552], [3.046, 8.191, 15.554], [1.991, 4.315, 11.787], [4.292, 0.09, 12.252], [8.05, 2.056, 18.35], [4.957, 6.487, 14.734], [4.89, 7.057, 17.424], [0.854, 0.937, 15.489], [6.459, 8.494, 15.638], [8.018, 8.466, 13.511], [9.814, 5.1, 14.533], [7.213, 5.095, 14.626], [1.876, 9.946, 13.535], [1.715, 6.263, 13.549], [0.613, 0.035, 12.11], [3.021, 2.03, 16.209], [5.167, 0.572, 15.587], [1.461, 8.14, 14.331]]}, "run_times": ["melt and quench of 2 cells with the learned potential PET-MAD, 64 runs (161 atoms): 2,143 to 4,355 s each on 4 vCPUs (AMD EPYC, Intel Xeon).", "r²SCAN relaxation, 127 runs (161 atoms): 105 to 1,159 s each on 16 vCPUs (AMD EPYC, Intel Xeon).", "HSE06 single point, 4 runs (161 atoms): 403 to 1,160 s each on 16 vCPUs (AMD EPYC, Intel Xeon)."]}